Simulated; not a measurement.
{"formula": "Cs3PdCl6", "space_group": "P2_1/c", "property": "electric field gradients and quadrupole couplings", "method": {"name": "r²SCAN+rVV10", "program": "dft", "known_error": "In our tests on 74 crystals, none a known magnet or with a U, 83 quadrupole couplings lay typically 10% from the measured ones, but small ones can be far off, and in four salts with nearly degenerate d orbitals Fe's Mössbauer splittings were mostly 1.6 to 3 times too large."}, "notes": ["The gradients are for atoms at rest. Vzz is the tensor's principal value of largest size. A coupling is the size of eQVzz/h, for the isotope's tabulated quadrupole moment Q (Stone, IAEA, INDC(NDS)-0833, 2021). A site's number counts its element's sites in the structure's order.", "The gradients are those of the magnetic state, whose order, uneven filling of the orbitals or slight distortion can give a site a gradient or an asymmetry that the structure's symmetry forbids. Where it makes a site's atoms differ, the largest is given. An NQR line leaves out the hyperfine field of that order, which would split it.", "The remaining notes are on the crystal's structure and ground state.", "Without a U, the gap in r²SCAN+rVV10 of a compound with moments on an open d shell can be several times too narrow.", "r²SCAN+rVV10 can choose the wrong magnetic order, or give one to a crystal that really has none."], "caution": "Some of these results are doubtful; see the notes after them.", "structure": {"cell": {"a": 7.405, "b": 8.321, "c": 13.181, "beta": 123.33}, "sites": [["Cs", "2a", 0, 0, 0], ["Cs", "4e", 0.2858, 0.0731, 0.7565], ["Pd", "2d", 0.5, 0, 0.5], ["Cl", "4e", 0.2296, 0.0211, 0.2933], ["Cl", "4e", 0.259, 0.6477, 0.0281], ["Cl", "4e", 0.3861, 0.2318, 0.046]], "relaxed_in": "r²SCAN+rVV10", "starting_structure": "a calculated one from the Alexandria database"}, "values": {"sites": {"Cs1": {"Vzz_1e21_V_per_m2": -7.23, "asymmetry": 0.37, "isotope": "133Cs", "quadrupole_coupling_size_MHz": 0.599, "highest_NQR_line_MHz": 0.127}, "Cs2": {"Vzz_1e21_V_per_m2": -4.04, "asymmetry": 0.92, "isotope": "133Cs", "quadrupole_coupling_size_MHz": 0.335, "highest_NQR_line_MHz": 0.065}, "Pd": {"Vzz_1e21_V_per_m2": null}, "Cl1": {"Vzz_1e21_V_per_m2": 21.3, "asymmetry": 0.03, "Vzz_axis": "towards a neighbouring Pd", "isotope": "35Cl", "quadrupole_coupling_size_MHz": 42.1, "highest_NQR_line_MHz": 21.1}, "Cl2": {"Vzz_1e21_V_per_m2": 21.6, "asymmetry": 0.04, "Vzz_axis": "towards a neighbouring Pd", "isotope": "35Cl", "quadrupole_coupling_size_MHz": 42.7, "highest_NQR_line_MHz": 21.3}, "Cl3": {"Vzz_1e21_V_per_m2": 12.2, "asymmetry": 0.14, "Vzz_axis": "towards a neighbouring Pd", "isotope": "35Cl", "quadrupole_coupling_size_MHz": 24.1, "highest_NQR_line_MHz": 12.1}}}, "ground_state": {"method": "r²SCAN+rVV10", "program": "dft", "energy_above_hull_meV_per_atom": 82, "magnetic_order": "antiferromagnetic"}, "notes_on_the_results": {"notes": ["In 10²¹ V/m², Vzz comes out as −12.8 (asymmetry 0.02) at Pd. That isn't given as a value, since it's what is left of large parts that cancel, on which our codes have disagreed.", "By Löwdin's projections, Cl1's p orbital along the axis of Vzz holds 1.57 electrons, and the two across it 1.91 each on average; Cl2's p orbital along the axis of Vzz holds 1.57 electrons, and the two across it 1.90 each on average; Cl3's p orbital along the axis of Vzz holds 1.69 electrons, and the two across it 1.89 each on average. These counts move charge from anions to cations, so they compare only between sites with like neighbours, and to about 0.03 electron. In our tests such counts followed large changes of a gradient, but not always those of about 10%.", "Where the asymmetry is near 1, Vzz's sign and axis say little."]}, "run_times": {"this_property": ["r²SCAN+rVV10 single point with electric field gradients (40 atoms, 32 k-points, spin-polarised): 89 s on 16 vCPUs (Intel Xeon).", "r²SCAN+rVV10 single point (40 atoms, 32 k-points, spin-polarised): 56 s on 16 vCPUs (AMD EPYC).", "Together these used 39 vCPU-minutes."]}}